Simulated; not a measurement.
{"formula": "Ba4RhAu", "space_group": "C2/c", "property": "one free layer's structure and bands, and the energy to peel it off the crystal", "method": {"name": "r²SCAN+rVV10", "program": "dft", "known_error": "In our tests its exfoliation energies lay within the wide scatter of measurements for three crystals and 35% under the one measurement for a fourth, and of gapless layers only graphene has been compared, whose work function it put 0.3 eV too low."}, "notes": ["The layer's values leave out spin–orbit coupling.", "The layer was relaxed with about 14 Å of vacuum between its images, keeping its symmetry, and wasn't tested for distortions or unstable vibrations. Its cell is converged to about 0.3% by its stress, with any steps made between relaxations in fixed cells.", "The space group and the ground state are the bulk crystal's, as are the sizes of the errors in the later notes, though their warnings about the method hold for the layer too."], "caution": "Some of these results are doubtful; see the notes after them.", "values": {"exfoliation_energy_meV_per_Å2": 34.6, "exfoliation_energy_meV_per_atom": 169, "layer_band_gap_eV": 0.0, "layer_states_at_fermi_level_per_eV_per_atom": 0.48, "layer_work_function_eV": 2.38, "layer_magnetic_order": null, "layer_thickness_between_outermost_nuclei_Å": 6.77, "layer_strain_when_freed_percent": {"least": -2.3, "greatest": -0.7}, "layer_spacing_in_the_crystal_Å": 8.89, "shortest_contact_between_layers_Å": 4.42}, "structure": {"free_layer": {"layer_group_in_its_standard_setting": "p112/a", "cell": {"a": 7.671, "b": 7.762, "gamma": 106.5}, "columns": ["element", "x", "y", "height_Å"], "atoms": [["Ba", 0.5309, 0.7593, -3.385], ["Ba", 0.9691, 0.2407, -3.385], ["Ba", 0.0042, 0.767, -0.893], ["Ba", 0.4958, 0.233, -0.893], ["Ba", 0.5042, 0.767, 0.893], ["Ba", 0.9958, 0.233, 0.893], ["Ba", 0.0309, 0.7593, 3.385], ["Ba", 0.4691, 0.2407, 3.385], ["Rh", 0.75, 0.0, -1.5], ["Rh", 0.25, 0.0, 1.5], ["Au", 0.25, 0.5, -1.354], ["Au", 0.75, 0.5, 1.354]], "relaxed_in": "r²SCAN+rVV10"}, "bulk_crystal": {"cell": {"a": 9.299, "b": 17.779, "c": 7.798, "beta": 125.77}, "sites": [["Ba", "8f", 0.2284, 0.1857, 0.2431], ["Ba", "8f", 0.2347, 0.0532, 0.7327], ["Rh", "4e", 0, 0.0806, 0.25], ["Au", "4e", 0, 0.5725, 0.25]], "relaxed_in": "r²SCAN+rVV10", "starting_structure": "a calculated one from the Alexandria database"}}, "ground_state": {"method": "r²SCAN+rVV10", "program": "dft", "energy_above_hull_meV_per_atom": 32, "magnetic_order": "ferromagnetic", "kind_of_order_is_decided_in_this_method": false}, "notes_on_the_results": {"notes": ["Those differ slightly, which adds to the error of any difference between the runs, and can by itself fail a check.", "The crystal's moments died in the free layer, and its values are without them. But its runs passed through a lower state on the way, so it may well be magnetic, and no order is given.", "The shortest contact between the crystal's layers is Ba–Ba, which may be partly a chemical bond, unlike those in the van der Waals crystals of our tests.", "The remaining notes are on the crystal's structure and ground state.", "Started from a learned potential's guess instead, DFT relaxes the crystal into another form, with space group C2/c and 38.64 Å³ per atom, which is 17 meV per atom lower.", "Another structure of this formula, one from Alexandria in space group P2_1/c, lies 17 meV per atom below the crystal.", "The magnetic order is undecided, since no order with opposed spins was tried. DFT often gives a metal weak moments that the real one lacks, so this one's may not be real."]}, "run_times": {"this_property": ["r²SCAN+rVV10 single point, 5 runs (12 atoms, 392 k-points, spin-polarised): 1.8 to 4.0 min each on 16 vCPUs, summing to 12 min.", "r²SCAN+rVV10 single point, 5 runs (12 atoms, cell with vacuum): from 24 s (56 k-points) to 10 min (49 k-points, spin-polarised) on 16 vCPUs, summing to 19 min.", "r²SCAN+rVV10 relaxation in a fixed cell, 6 runs (12 atoms, 49 k-points, cell with vacuum): from 57 s (3 steps) to 2.1 min (6 steps) on 16 vCPUs, summing to 9.9 min.", "r²SCAN+rVV10 single point with band energies (12 atoms, 56 k-points, bands at 108 k-points, cell with vacuum): 70 s on 16 vCPUs (AMD EPYC).", "Together these used 11 vCPU-hours."]}}